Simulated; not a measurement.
{"property": "adsorption energy beyond DFT", "adsorbate": "HfCl4", "adsorbate_name": "hafnium tetrachloride", "adsorbate_formula": "Cl4Hf", "surface": "bare β-Ga₂O₃(010)", "series": ["Adsorption of compounds of Hf on bare β-Ga₂O₃(010), changing the ligands", "Adsorption of the compounds MCl4 on bare β-Ga₂O₃(010), changing the central atom M", "Adsorption of HfCl4 on bare oxides, changing the oxide", "Adsorption of HfCl4 on β-Ga₂O₃(010), changing how the surface is ended"], "definition": "The energy of the slab with one adsorbate, less those of the relaxed clean slab and the free adsorbate, so that a negative one means binding. It has no zero-point, thermal or spin–orbit term.", "slab": "The slab was cut from the bulk crystal, with 6 planes, of which the lowest 2 are held. Its back is bare and relaxed. Its cell has 48 Ga and 72 O, and one adsorbate on one side, which is 0.73 per nm².", "structures": "A value beyond DFT is from single points on r²SCAN+rVV10's lattice and structures, and not at its own minimum. The structure with the adsorbate is the lowest found in which it stays whole, from poses that learned potentials proposed. Its Hf is bonded to 2 O of the surface; 1 of its Cl is bonded to 1 Ga of the surface; 1 of its Cl is bonded to 2 Ga of the surface. Within the slab 1 Ga–O bond opened.", "methods": {"RPA": "Exact exchange and the RPA's correlation on PBEsol's orbitals, with PAW, cutoffs of 570 eV for the orbitals and 200 eV for the response, and the DFT code's own corrections for that cutoff and for the mesh. It takes the whole slab, without spin, in a cell 22 Å high, with the Γ point, and the free adsorbate in a box. rSE adds renormalised single excitations.", "the functionals": "Plane-wave PAW DFT, with a dipole correction and Gaussian smearing of 0.01 eV, extrapolated to none. r²SCAN+rVV10 relaxed the slabs at a cutoff of 570 eV with the Γ point. rev-vdW-DF2, RPBE-D3, HSE06-D3 and ωB97M-V are self-consistent single points on those structures, at 510 eV (570 for ωB97M-V). D3 is the dftd3 library's, with zero damping for RPBE and Becke–Johnson damping for HSE06. The free adsorbate is in a box, at Γ. The DFT code's cutoffs are the middle of a smooth edge, and its single points have its search for lower electronic states. The slab's runs have no spin, and that with the adsorbate was tested for a magnetic state."}, "known_errors": {"beyond DFT": "This sort of face and adsorbate is unchecked against measurements. Against 25 measured energies of small molecules on bare MgO, TiO₂ and ZnO, RPA+rSE erred by 0.15 eV (24%) on average, nearly all by binding too strongly, which met our marks; RPA erred by 0.09 eV (15%) on average, which met our marks; r²SCAN+rVV10 erred by 0.12 eV (20%) in the same cases. rSE can overshoot in bonds to a metal with an empty d shell, as it did by 0.23 eV (29%) against 13 measurements on TiO₂. In 76 adsorptions on covalent faces, mostly weak ones (with a median of 0.4 eV), correcting a cluster to CCSD(T) moved RPA+rSE by 0.03 eV (6%) on average, and the RPA alone lay 0.09 eV (17%) from the result. In tests of convergence alone, a finer mesh or a higher response cutoff moved the RPA by 0.01 eV (1%) on average.", "the functionals": "Against 25 measured energies of small molecules on bare MgO, TiO₂ and ZnO, r²SCAN+rVV10 passed our check. It missed them by 0.12 eV on average (20% of their mean), always binding too strongly, and changes between like cases by 0.08 eV (23%). The other methods' errors in the energies were 9% in rev-vdW-DF2, 17% in RPBE-D3, 24% in HSE06-D3 and 19% in ωB97M-V. None of those adsorbates had Cl or Hf, so this case counts as unchecked. In 76 adsorptions of molecules on silicon and, less often, its oxide and nitride, mostly weak ones, the mean differences from our values corrected to CCSD(T) were 8% (0.05 eV) for r²SCAN+rVV10, 10% for rev-vdW-DF2, 12% for ωB97M-V, 15% for RPBE-D3 and 17% for HSE06-D3. In 70 random cases, two searches that were at least as thorough as this one differed by over 0.05 eV in five (by up to 1.2 eV, or about 50%), and in a sixth only one of them found a minimum with the molecule whole. So a lower structure is missed in a few per cent or more. In 25 cases, 1.3 to 2 times the area moved the energy by 0.02 eV on average (1%), and 0.19 at most. In 27 cases on nine crystalline faces, a slab half as thick again moved it by 0.01 eV on average (1%) and 0.08 at most, but on rutile TiO₂(110) the thickness moved it by up to 0.3 eV (12%)."}, "notes": ["The energies here count from a higher, metastable form.", "In r²SCAN+rVV10 the search also met a lower product of a reaction, so the whole adsorbate is at best metastable."], "adsorption_energy_eV": {"RPA+rSE": -3.83, "RPA": -3.59, "r²SCAN+rVV10": -3.89, "rev-vdW-DF2": -3.36, "RPBE-D3": -2.99, "HSE06-D3": -4.04, "ωB97M-V": -4.02}, "agreement": "All the methods agree on the sign.", "parts_of_RPA+rSE_eV": {"without_correlation": -2.49, "RPA_correlation": -1.1, "single_excitations": -0.24}, "structure": {"about": "In Å, from the slab's nearest atom, with z along the outward normal.", "cell_ang": [[11.595, 0.0, 0.0], [-2.913, 11.854, 0.0], [0.0, 0.0, 29.0]], "adsorbate": ["Hf 1.00 0.20 1.80", "Cl 2.51 -1.95 1.55", "Cl -1.26 -1.17 2.21", "Cl 1.39 -0.26 4.08", "Cl 0.59 2.44 2.14"], "nearest_atoms_of_the_slab": ["O 0.00 0.00 0.00", "O 2.65 0.67 0.58", "Ga -1.74 -0.70 0.04", "Ga 1.24 -3.12 -0.15", "Ga 3.97 -0.62 0.02", "O 2.68 -4.22 -0.11", "O -0.34 4.12 0.00", "Ga 2.62 2.36 -0.26", "O 3.85 -1.79 -1.41", "O 2.55 4.10 0.06", "O -3.23 0.35 0.01", "O 1.22 -1.90 -1.55", "O -0.36 -3.77 0.10", "Ga 0.91 0.00 -1.67", "O 5.32 -3.84 0.06", "O -1.80 -1.83 -1.41", "Ga -0.33 3.07 -1.45", "O 1.21 1.94 -1.53", "Ga 4.15 -3.76 -1.38"]}, "run_times": ["the RPA on PBEsol's orbitals, in the DFT code, 2 runs (120 to 125 atoms): 61 to 65 s each on one H200.", "the RPA on PBEsol's orbitals, for the free adsorbate, in the DFT code (5 atoms): 23 s on one H100."]}